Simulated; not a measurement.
{"formula": "TaV2Mo6", "space_group": "P-1", "property": "electric field gradients and quadrupole couplings", "method": {"name": "r²SCAN", "program": "dft", "known_error": "In our tests on 74 crystals, 83 quadrupole couplings of various elements lay typically 10% from the measured ones, and within 25% four times in five, though small ones can be far off."}, "notes": ["The gradients are for atoms at rest. Vzz is the tensor's principal value of largest size. A coupling is the size of eQVzz/h, for the isotope's tabulated quadrupole moment Q (Stone, IAEA, INDC(NDS)-0833, 2021). A site's number counts its element's sites in the structure's order.", "Spin–orbit coupling is left out, which can move the gradients at and beside Ta. In our tests it moved some heavy elements' by next to nothing, and Bi's in Bi₂Se₃ by over half."], "caution": "Some of these results are doubtful; see the notes after them.", "values": {"sites": {"Ta": {"Vzz_1e21_V_per_m2": 2.67, "asymmetry": 0.33, "isotope": "181Ta", "quadrupole_coupling_size_MHz": 204, "highest_NQR_line_MHz": 43.3}, "V": {"Vzz_1e21_V_per_m2": 0.51, "asymmetry": 0.88, "Vzz_axis": "at 57° to its shortest bond (to V)", "isotope": "51V", "quadrupole_coupling_size_MHz": 0.642, "highest_NQR_line_MHz": 0.126}, "Mo1": {"Vzz_1e21_V_per_m2": -0.63, "asymmetry": 0.57, "isotope": "95Mo", "quadrupole_coupling_size_MHz": 0.336, "highest_NQR_line_MHz": 0.095}, "Mo2": {"Vzz_1e21_V_per_m2": -1.15, "asymmetry": 0.89, "isotope": "95Mo", "quadrupole_coupling_size_MHz": 0.612, "highest_NQR_line_MHz": 0.165}, "Mo3": {"Vzz_1e21_V_per_m2": -0.94, "asymmetry": 0.6, "isotope": "95Mo", "quadrupole_coupling_size_MHz": 0.499, "highest_NQR_line_MHz": 0.141}}}, "structure": {"cell": {"a": 2.74, "b": 6.762, "c": 7.66, "alpha": 100.87, "beta": 90.46, "gamma": 97.68}, "sites": [["Ta", "1a", 0, 0, 0], ["V", "2i", 0.3362, -0.0001, 0.6604], ["Mo", "2i", 0.1098, 0.3277, 0.5541], ["Mo", "2i", 0.2244, 0.6672, 0.1148], ["Mo", "2i", 0.4461, 0.3341, 0.2264]], "relaxed_in": "r²SCAN", "starting_structure": "a calculated one from the Alexandria database"}, "ground_state": {"method": "r²SCAN", "program": "dft", "energy_above_hull_meV_per_atom": 67, "magnetic_order": "none"}, "notes_on_the_results": {"notes": ["At V, a coarser mesh of k-points changes the gradient by 8%.", "By Löwdin's projections, V's d orbitals hold 3.90 electrons, and dxy + dx²−y² − (dxz + dyz)/2 − dz² is 0.00, with z along the axis of Vzz. These counts move charge from anions to cations, so they compare only between sites with like neighbours, and to about 0.03 electron. A positive imbalance makes Vzz more positive, but uneven p orbitals, which aren't counted, often outweigh it.", "At Ta, Mo1, Mo2 and Mo3, a coarser mesh of k-points may change the gradient by up to a quarter, or by 0.04 × 10²¹ V/m² where it is small.", "Where the asymmetry is near 1, Vzz's sign and axis say little."]}, "run_times": {"this_property": ["r²SCAN single point with electric field gradients, 2 runs (9 atoms): 40 s (1,512 k-points) and 80 s (3,200 k-points) on 16 vCPUs (AMD EPYC).", "r²SCAN single point (9 atoms, 720 k-points): 29 s on 16 vCPUs (AMD EPYC).", "Together these used 40 vCPU-minutes."]}}